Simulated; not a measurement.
{"formula": "V4AlSiC2", "space_group": "P-6m2", "property": "plasma frequency and Fermi velocity", "method": {"name": "r²SCAN", "program": "The DFT code and BoltzTraP2 26.3.1", "known_error": "In our tests on 28 metals, its plasma frequencies missed the measured ones by 13% in the median and were mostly too high, most of all in the magnets Fe and FeSn, at 1.7 and 2.6 times the measured."}, "notes": ["BoltzTraP2 interpolated the bands from 208 irreducible k-points. The sums over the Fermi surface are at 300 K, without spin–orbit coupling. The plasma frequency is Drude's, unscreened. All electrons are taken to have one mean free path λ, which isn't calculated. Correlations that make electrons heavier are left out."], "values": {"plasma_frequency_eV": 3.87, "rms_fermi_velocity_1e5_m_per_s": 3.89, "resistivity_times_mean_free_path_1e-16_ohm_m2": 14.2, "lowest_plasma_frequency_eV": 1.44, "highest_plasma_frequency_eV": 4.62, "resistivity_times_mean_free_path_along_best_axis_1e-16_ohm_m2": 10.3, "resistivity_times_mean_free_path_along_worst_axis_1e-16_ohm_m2": 61.5}, "structure": {"cell": {"a": 2.914, "c": 12.525}, "sites": [["V", "2g", 0, 0, 0.3482], ["V", "2h", "1/3", "2/3", 0.1707], ["Al", "1a", 0, 0, 0], ["Si", "1d", "1/3", "2/3", 0.5], ["C", "2i", "2/3", "1/3", 0.258]], "relaxed_in": "r²SCAN", "starting_structure": "a calculated one, made by putting other elements into a structure from the Materials Project or the Crystallography Open Database and relaxing it with the learned potential PET-OMat"}, "ground_state": {"method": "r²SCAN", "program": "dft", "energy_above_hull_meV_per_atom": 28, "magnetic_order": "none"}, "notes_on_the_results": {"notes": ["The plasma frequency is 4.62 eV in the ab plane and 1.44 along c, with a root mean square of 3.87. On their own k-mesh, these sums have 0.43 states per eV and atom at the Fermi level.", "The resistivity times λ is 10.3 × 10⁻¹⁶ Ω m² in the ab plane and 61.5 along c, with a harmonic mean of 14.2."]}, "run_times": {"this_property": ["r²SCAN single point with band energies, 2 runs (8 atoms, 784 k-points): 18 s (bands at 90 k-points) and 24 s (bands at 208 k-points) on 4 vCPUs (AMD EPYC).", "r²SCAN single point with band energies (8 atoms, 784 k-points, bands at 320 k-points): 9 s on 16 vCPUs (AMD EPYC).", "BoltzTraP2, band interpolation and Boltzmann transport, 2 runs (8 atoms, 9 bands): 7 s (90 irreducible k-points) and 7 s (208 irreducible k-points) on 4 vCPUs (AMD EPYC).", "Together these used 6.1 vCPU-minutes."]}}